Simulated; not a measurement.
{"formula": "CePt", "space_group": "Cmcm", "property": "electric field gradients and quadrupole couplings", "method": {"name": "r²SCAN", "program": "dft", "known_error": "These runs use the DFT code's usual PAW data, as the ground state did."}, "notes": ["The gradients are for atoms at rest. Vzz is the tensor's principal value of largest size.", "Spin–orbit coupling is left out, which can move the gradients at and beside Ce and Pt. In our tests it moved some heavy elements' by next to nothing, and Bi's in Bi₂Se₃ by over half.", "We haven't compared a gradient at Pt with measurement, so the known error doesn't cover it.", "The gradients are those of the magnetic state, whose order, uneven filling of the orbitals or slight distortion can give a site a gradient or an asymmetry that the structure's symmetry forbids. Where it makes a site's atoms differ, the largest is given.", "The remaining notes are on the crystal's structure and ground state.", "One compound that might be among its lowest competing phases, Ce₅Pt₄ (structure by analogy, space group Pnma, with 36 atoms in its primitive cell), went uncalculated, so the energy above the hull may be too low.", "r²SCAN leaves the 4f electron of trivalent Ce at the Fermi level, which can make an insulator a metal. A partly filled 4f shell has several states in r²SCAN, and a calculation can end in one that is up to 0.1 eV per atom above the lowest.", "r²SCAN can give a metal moments that are too large, or that the real one lacks, and can choose the wrong order."], "caution": "The crystal's structure or ground state is in some doubt; see the notes after the results.", "structure": {"cell": {"a": 3.899, "b": 11.183, "c": 4.423}, "sites": [["Ce", "4c", 0, 0.1367, 0.25], ["Pt", "4c", 0, 0.4077, 0.25]], "relaxed_in": "r²SCAN", "starting_structure": "a measured one from the Crystallography Open Database"}, "values": {"sites": {"Ce": {"Vzz_1e21_V_per_m2": null}, "Pt": {"Vzz_1e21_V_per_m2": 18.2, "asymmetry": 0.53, "Vzz_axis": "along a"}}}, "ground_state": {"method": "r²SCAN", "program": "dft", "energy_above_hull_meV_per_atom": 0, "magnetic_order": "ferromagnetic", "kind_of_order_is_decided_in_this_method": false}, "notes_on_the_results": {"notes": ["In 10²¹ V/m², Vzz comes out as +1.34 (asymmetry 0.65) at Ce. That isn't given as a value, since the f shell may be partly filled, and this calculation can't be relied on for which of its orbitals are filled.", "The gradient at Pt is what is left of large parts that cancel.", "The remaining notes are on the crystal's structure and ground state.", "Learned potentials relaxed some other structures of this formula and put them higher, and DFT didn't calculate them, so one may still be lower.", "The magnetic order is undecided, since the lowest states are too close to rank with confidence."]}, "run_times": {"this_property": ["r²SCAN single point with electric field gradients (4 atoms, 10,200 k-points, spin-polarised): 3.3 min on 16 vCPUs (Intel Xeon).", "r²SCAN single point with electric field gradients on a coarser k-mesh as a check (4 atoms, 3,900 k-points, spin-polarised): 1.8 min on 16 vCPUs (Intel Xeon).", "Together these used 81 vCPU-minutes."]}}